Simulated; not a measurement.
{"formula": "Cs2O", "space_group": "P-3m1", "property": "spin–orbit splittings at the band edges", "method": {"name": "r²SCAN with spin–orbit coupling", "program": "dft", "known_error": "In our tests on 11 semiconductors with no atom heavier than tellurium, r²SCAN's split-off energies were typically 5% under the measured ones (in Carrier and Wei, arXiv:cond-mat/0403409), while its gaps are usually too narrow, and its spin splittings have had only one test against measurement (Sakano et al., arXiv:1205.3005)."}, "notes": ["The bands, and so the gap, were made self-consistent with spin–orbit coupling, with no atom moved.", "The crystal has an inversion, which with time reversal keeps every level twofold, so no band's spins are split.", "The remaining notes are on the crystal's structure and ground state.", "The gap in r²SCAN+rVV10 is typically 20 to 30% too narrow, by our tests."], "structure": {"cell": {"a": 4.107, "c": 6.661}, "sites": [["Cs", "2d", "1/3", "2/3", 0.2295], ["O", "1a", 0, 0, 0]], "relaxed_in": "r²SCAN+rVV10", "starting_structure": "a calculated one from the Open Quantum Materials Database"}, "values": {"r²SCAN_gap_without_the_coupling_eV": 1.53, "r²SCAN_gap_with_the_coupling_eV": 1.53, "valence_top_at": "M", "conduction_bottom_at": "Γ", "valence_spin_splitting_meV": 0, "valence_spin_splitting_coefficient_α_eV_Å": 0, "conduction_spin_splitting_meV": 0, "conduction_spin_splitting_coefficient_α_eV_Å": 0}, "measured": ["Measured on Cs2O (R-3m): band gap 2.0 eV (n-type).", "Measured on Cs2O (R-3m): band gap 2.1 eV (n-type, approximate)."], "ground_state": {"method": "r²SCAN+rVV10", "program": "dft", "energy_above_hull_meV_per_atom": 0, "magnetic_order": "none"}, "notes_on_the_results": {"notes": ["Without the coupling, neither edge is a threefold level that lies clear of the other bands, so no split-off energy is given."]}, "run_times": {"this_property": ["r²SCAN single point, 2 runs (3 atoms): 4 s (144 k-points) and 5 s (450 k-points) on 4 vCPUs (Intel Xeon).", "r²SCAN single point with band energies, 2 runs (3 atoms, 144 k-points): 4 s (bands at 11 k-points) and 6 s (bands at 104 k-points) on 4 vCPUs (Intel Xeon).", "r²SCAN+SOC single point with band energies (3 atoms, 144 k-points, with a search for the band edges over many further k-points): 8 s on 4 vCPUs (Intel Xeon).", "Together these used 1.8 vCPU-minutes."]}}